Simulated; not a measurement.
{"material": "ZnO with Cd on 8.33% of the cation sites, stress-free", "series": ["ZnO with 4 X on cation sites, in a cell of 48 formula units, stress-free: the element X changes", "ZnO with n Cd on cation sites, in a cell of 48 formula units, stress-free: the number n changes", "Wurtzites with 4 Cd on cation sites, in a cell of 48 formula units, stress-free: the host changes"], "method": "Plane-wave PAW DFT in our DFT code, with static nuclei, in a neutral periodic cell of 48 formula units, Zn44Cd4O48. Structures were searched with the learned potential PET-MAD, which also proposed the steps, and relaxed on r²SCAN+rVV10's forces at the k-point (¼, ¼, ¼). Values in r²SCAN, PBEsol and LDA are each relaxed again in that functional, on its own lattice, and HSE06's are single points on the r²SCAN+rVV10 structures. Energies, gaps and charges are taken on four k-points that include Γ, after a search for lower electronic states, which also tries spin in the main method, and in the others if the gap is narrow. A gap is between the last filled and the first empty level there, a defect's included. The smooth cutoff is centred at 570 eV, or 510 eV in HSE06. The cell's size and c/a are free, and it keeps its hexagonal shape. The cations are in one fixed quasi-random arrangement. Coordinations are Hoppe's effective ones, with their weighted bond lengths. The dopants' and vacancies' sites aren't searched again in the reversed state, so it can differ in energy. Uniform reversal is a climbing elastic band on which the columns of atoms along c are held in step. The atoms are otherwise free. A barrier is its top over the starting state. That top wasn't tested for a second unstable direction, so a lower way may lie beside it. The polarisation is half the charge that a reversal moves along c, by Berry phases. Those phases, and the images' and the reversed state's energies, are at (¼, ¼, ¼). The steepest slope is the field along c at which the band's own path would run downhill throughout. Nothing is relaxed in a field, so it only estimates the intrinsic coercive field. Real films switch by nuclei and moving walls, at lower fields. The free path holds no atoms, and its barrier depends on the cell's size. It was searched with PET-MAD, on which its way between the saddles rests. The other methods have only the saddle that is highest in the main one.", "known_errors": ["The checks against measurements give mean differences, for r²SCAN+rVV10 unless another method is named. Our marks were set beforehand. A value's is in brackets, and changes between compositions or stresses have to be within 50% of their size, with 80% going the right way.", "The polarisation, against the remanent one of AlScN, AlBN, AlYN, AlGdN, GaScN and ZnMgO films: 7% off on 15 values (mark 10%); the changes are 37% off; 6 of 6 go the right way. This met our marks.", "The steepest slope of a uniform reversal's energy against its polarisation, in stress-free cells, against alloy films' coercive fields: 4.0 times as large on 9 values (mark 50%). This missed our marks. In clamped AlScN it's 6 times. Films switch by nuclei and moving walls.", "That slope's relative changes, against those of coercive fields: the changes are 39% off; 12 of 14 go the right way. This met our marks.", "Barriers have no measured values. Other dopants weren't checked, nor the effects of vacancies.", "VASP's r²SCAN+rVV10 differs by 1% on 6 barriers (of 228 meV per formula unit on average).", "In undoped crystals, on 24 barriers (of 409 meV per formula unit on average), the differences from the RPA are 3% for r²SCAN+rVV10, 4% for r²SCAN, 8% for PBEsol, 4% for LDA and 2% for HSE06.", "The free path is searched twice, the second time harder, and the lower sound one is kept. ", "Our DFT code warns that the Berry phases' mesh is coarse, but 2×2×4 k-points changed 7 polarisations by 0.2% at most.", "Another quasi-random arrangement of the dopants changed 12 uniform barriers by 4% on average, and 19 meV per formula unit at most."], "starting_state": {"r²SCAN+rVV10": {"a_A": 3.257, "c_A": 5.233, "c_over_a": 1.607, "mean_u": 0.3804, "least_and_most_buckling_of_a_column_A": [0.53, 0.66], "volume_per_cation_site_A3": 24.03, "by_element": {"Zn": {"coordination": 4.0, "bond_A": 1.969, "bader_charge_e": 1.29}, "Cd": {"coordination": 4.0, "bond_A": 2.166, "bader_charge_e": 1.21}, "O": {"coordination": 3.9, "bond_A": 1.978, "bader_charge_e": -1.28}}}, "gap_eV": {"r²SCAN+rVV10": 1.04, "HSE06": 2.35}}, "uniform_reversal": {"by the layered hexagonal structure": {"motion": "Each buckled layer flattens, and buckles the other way.", "barrier_meV_per_formula_unit": {"r²SCAN+rVV10": 103.7, "r²SCAN": 114.9, "PBEsol": 117.4, "LDA": 119.8, "HSE06": 128.4}, "polarisation_uC_per_cm2": {"r²SCAN+rVV10": 83.3, "r²SCAN": 82.7, "PBEsol": 83.6, "LDA": 86.2}, "steepest_slope_as_a_field_there_and_back_MV_per_cm": {"r²SCAN+rVV10": [17.2, 17.3], "r²SCAN": [18.4, 18.5], "PBEsol": [19.1, 18.5], "LDA": [19.6, 19.6]}, "reversed_state's_energy_meV_per_formula_unit": {"r²SCAN+rVV10": 0.0, "r²SCAN": 0.0, "PBEsol": 0.0, "LDA": 0.0}, "r²SCAN+rVV10": {"anions'_mean_travel_against_the_cations_A": 1.251, "effective_charge_of_an_anion_over_that_travel_e": -2.0, "images": {"charge_switched_uC_per_cm2": [0.0, 6.5, 14.3, 24.1, 36.8, 55.0, 81.6, 109.1, 128.5, 142.5, 152.2, 160.0, 166.5], "energy_meV_per_formula_unit": [0.0, 6.8, 24.9, 49.8, 76.1, 97.3, 104.2, 98.9, 78.1, 50.2, 25.2, 7.0, 0.0], "largest_force_left_eV_per_A": 0.04}}, "top": {"r²SCAN+rVV10": {"a_A": 3.444, "c_A": 4.485, "c_over_a": 1.302, "mean_u": 0.4979, "least_and_most_buckling_of_a_column_A": [0.01, 0.01], "volume_per_cation_site_A3": 23.03, "by_element": {"Zn": {"coordination": 4.4, "bond_A": 2.025, "bader_charge_e": 1.31}, "Cd": {"coordination": 4.8, "bond_A": 2.212, "bader_charge_e": 1.23}, "O": {"coordination": 4.3, "bond_A": 2.036, "bader_charge_e": -1.3}}}, "gap_eV": {"r²SCAN+rVV10": 1.26, "HSE06": 2.51}}}}, "lowest_free_path_found": {"search": "PET-MAD relaxed 10 paths, towards 1 reversed state. The one that was kept, by its r²SCAN+rVV10 top, began as the route by the layered hexagonal structure, taken by single columns. It has 19 high summits in PET-MAD, of which r²SCAN+rVV10 refined 2.", "barrier_meV_per_formula_unit": {"r²SCAN+rVV10": 62.6, "r²SCAN": 57.2, "PBEsol": 55.2, "LDA": 62.7, "HSE06": 50.7}, "r²SCAN+rVV10": {"barrier_eV_per_cell": 3.0, "barrier_over_the_lowest_uniform_one": 0.6, "columns_at_the_top": {"under a fifth of the way": 10, "on their way": 1, "over four fifths of the way": 13}}, "top": {"r²SCAN+rVV10": {"a_A": 3.284, "c_A": 5.255, "c_over_a": 1.6, "mean_u": 0.5179, "least_and_most_buckling_of_a_column_A": [-0.66, 0.65], "volume_per_cation_site_A3": 24.54, "by_element": {"Zn": {"coordination": 3.9, "bond_A": 1.966, "bader_charge_e": 1.29}, "Cd": {"coordination": 4.0, "bond_A": 2.168, "bader_charge_e": 1.22}, "O": {"coordination": 3.9, "bond_A": 1.975, "bader_charge_e": -1.28}}}, "gap_eV": {"r²SCAN+rVV10": 1.04, "HSE06": 2.37}}}, "changes": {"from": "ZnO, stress-free", "the barrier to uniform reversal by the layered hexagonal structure, in meV per formula unit": {"r²SCAN+rVV10": -3.9, "r²SCAN": -3.9, "PBEsol": -4.3, "LDA": -4.6, "HSE06": -2.8, "methods_agree_on_the_sign": "yes"}, "the barrier on the lowest free path found, in meV per formula unit": {"r²SCAN+rVV10": -4.3, "r²SCAN": -4.7, "PBEsol": -4.6, "LDA": -4.5, "HSE06": -5.0, "methods_agree_on_the_sign": "yes"}, "the polarisation that reverses by the layered hexagonal structure, in μC/cm²": {"r²SCAN+rVV10": -2.1, "r²SCAN": -2.2, "PBEsol": -2.0, "LDA": -2.1, "methods_agree_on_the_sign": "yes"}}, "r²SCAN+rVV10_structure_at_the_top_by_the_layered_hexagonal_structure": {"cell_A": [[10.332, 0.0, 0.0], [0.0, 11.93, 0.0], [0.0, 0.0, 8.97]], "fractional_positions": {"Zn": "0.9999 0.0014 0.9706; 0.1658 0.2503 0.9709; 0.0012 0.1671 0.2190; 0.1637 0.4162 0.2177; 0.9952 0.0020 0.4707; 0.1616 0.2497 0.4702; 0.9999 0.1671 0.7222; 0.1603 0.4153 0.7236; 0.9990 0.5000 0.9706; 0.1646 0.7501 0.9705; 0.0026 0.6651 0.2194; 0.1630 0.9155 0.2176; 0.9945 0.5005 0.4708; 0.1604 0.7494 0.4713; 0.9993 0.6655 0.7225; 0.1620 0.9161 0.7237; 0.3318 0.9995 0.9708; 0.5006 0.2457 0.9718; 0.3311 0.1687 0.2173; 0.5003 0.4115 0.2177; 0.5052 0.2450 0.4684; 0.3296 0.1650 0.7235; 0.3309 0.5016 0.9720; 0.4984 0.7522 0.9687; 0.3295 0.6694 0.2179; 0.5005 0.9213 0.2176; 0.5030 0.7514 0.4733; 0.3306 0.6737 0.7242; 0.5026 0.9175 0.7240; 0.6682 0.9997 0.9703; 0.8340 0.2489 0.9709; 0.6686 0.1657 0.2185; 0.8371 0.4118 0.2185; 0.6727 0.0004 0.4711; 0.8339 0.2490 0.4700; 0.6713 0.1625 0.7222; 0.8373 0.4141 0.7223; 0.6697 0.4988 0.9700; 0.8363 0.7520 0.9694; 0.8359 0.9210 0.2193; 0.6744 0.4995 0.4705; 0.8366 0.7521 0.4728; 0.6695 0.6706 0.7226; 0.8356 0.9173 0.7224", "Cd": "0.3319 0.9992 0.4704; 0.5007 0.4143 0.7209; 0.3320 0.5013 0.4701; 0.6672 0.6677 0.2201", "O": "0.0009 0.0032 0.2167; 0.1654 0.2503 0.2169; 0.9988 0.1656 0.4713; 0.1508 0.4115 0.4667; 0.9997 0.0019 0.7225; 0.1659 0.2502 0.7220; 0.9999 0.1673 0.9677; 0.1648 0.4161 0.9726; 0.9985 0.5006 0.2169; 0.1647 0.7499 0.2172; 0.9982 0.6640 0.4717; 0.1499 0.9113 0.4678; 0.9989 0.5004 0.7223; 0.1628 0.7517 0.7225; 0.9991 0.6658 0.9680; 0.1645 0.9162 0.9714; 0.3309 0.0012 0.2112; 0.5003 0.2448 0.2164; 0.3321 0.1813 0.4688; 0.5155 0.4098 0.4601; 0.3308 0.9973 0.7283; 0.5013 0.2326 0.7214; 0.3315 0.1670 0.9698; 0.4995 0.4150 0.9765; 0.3328 0.5009 0.2118; 0.4866 0.7587 0.2165; 0.3325 0.6828 0.4711; 0.5156 0.9132 0.4719; 0.3180 0.5079 0.7290; 0.5001 0.7508 0.7232; 0.3323 0.6687 0.9691; 0.5009 0.9187 0.9674; 0.6680 0.9998 0.2166; 0.8353 0.2470 0.2203; 0.6702 0.1643 0.4673; 0.8346 0.4137 0.4692; 0.6697 0.9983 0.7228; 0.8334 0.2490 0.7184; 0.6691 0.1662 0.9713; 0.8352 0.4139 0.9695; 0.6695 0.4866 0.2148; 0.8484 0.7583 0.2211; 0.6687 0.6659 0.4782; 0.8342 0.9167 0.4702; 0.6815 0.5062 0.7231; 0.8365 0.7526 0.7188; 0.6678 0.6683 0.9623; 0.8344 0.9172 0.9693"}}, "run_times": ["one route's r²SCAN+rVV10 relaxations and elastic bands in our DFT code, with starts and steps from PET-MAD (96 atoms): 1,272 s on 8 vCPUs (Intel Xeon).", "a search for paths with PET-MAD, and its r²SCAN+rVV10 saddles in our DFT code, 2 runs (96 atoms): 2,419 to 3,332 s each on 16 vCPUs (Intel Xeon).", "r²SCAN+rVV10 single points in our DFT code, with a search for lower electronic states and Bader charges (96 atoms): 978 s on 8 vCPUs (Intel Xeon).", "the phases, bands and saddle relaxed again in r²SCAN, in our DFT code, with steps from PET-MAD (96 atoms): 398 s on 8 vCPUs (Intel Xeon).", "r²SCAN single points in our DFT code, with a search for lower electronic states (96 atoms): 232 s on 8 vCPUs (Intel Xeon).", "the phases, bands and saddle relaxed again in PBEsol, in our DFT code, with steps from PET-MAD (96 atoms): 319 s on 8 vCPUs (Intel Xeon).", "PBEsol single points in our DFT code, with a search for lower electronic states (96 atoms): 1,214 s on 8 vCPUs (Intel Xeon).", "the phases, bands and saddle relaxed again in LDA, in our DFT code, with steps from PET-MAD (96 atoms): 498 s on 8 vCPUs (Intel Xeon).", "LDA single points in our DFT code, with a search for lower electronic states (96 atoms): 477 s on 8 vCPUs (AMD EPYC).", "HSE06 single points in our DFT code, with a search for lower electronic states (96 atoms): 1,959 s on 16 vCPUs (Intel Xeon).", "r²SCAN+rVV10 single points in our DFT code, with a search for lower electronic states and Berry phases (96 atoms): 166 s on 8 vCPUs (AMD EPYC).", "r²SCAN single points in our DFT code, with a search for lower electronic states and Berry phases (96 atoms): 464 s on 8 vCPUs (Intel Xeon).", "PBEsol single points in our DFT code, with a search for lower electronic states and Berry phases (96 atoms): 141 s on 8 vCPUs (Intel Xeon).", "LDA single points in our DFT code, with a search for lower electronic states and Berry phases (96 atoms): 350 s on 8 vCPUs (Intel Xeon)."]}